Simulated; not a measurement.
{"formula": "Ca2Al2Hf2O9", "space_group": "Pbcn", "property": "point defect", "of": {"defect": "La on Ca's site"}, "method": {"name": "r²SCAN supercell at one k-point, searched from several starting structures in PBEsol, corrected for its size, and set against HSE06's band edges", "program": "VASP 6.6.1, with our DFT code for the band edges and the permittivity, and pydefect 0.10.1 for the correction"}, "notes": ["Charges from +1 to −3 were calculated, in a supercell of 120 atoms whose images lie 10.6 Å apart. There, at one mean-value k-point, away from Γ, VASP relaxed 19 defect structures with PBEsol, and then, with r²SCAN, the best at each charge that the defect held. A relaxation stops, often at its first step in the second functional, once it is predicted to gain under 4 meV more in the first or 8 meV in the second, and that gain is counted. One that runs out of steps may have up to 50 meV left. The size correction (after Kumagai and Oba) uses a static permittivity of 10.1 to 13.8 by axis.", "Where La has a partly filled d or f shell, its levels are less sure, since r²SCAN misplaces such a shell.", "This La has its usual valence at a charge of +1, so at −1 and −3 the last electrons may be trapped on the host's atoms beside it. Only the nearest neighbours are listed, so longer bonds may be left out. HSE06 often makes so wide a gap too narrow, by a few tenths of an eV or, in the widest, by over 2 eV, so levels may lie further from one edge or both than is given, and one just inside the true gap may be missed. The edges' error also passes into the formation energies of charged states, and of those with a shallow or localised carrier.", "The remaining notes are on the crystal's structure and ground state.", "The gap in r²SCAN is typically 20 to 30% too narrow, by our tests."], "caution": "Some of these results are doubtful; see the notes after them.", "values": {"host_band_gap_eV": 6.84, "stable_charges": [1], "further_charges_may_be_stable": true, "transition_levels": [], "formation_energy_with_fermi_level_at_valence_band_top_eV": {"+1": -4.31}, "formation_energy_with_fermi_level_in_mid_gap_eV": -0.89, "growth_for_these_energies": {"favours_the_defect": "most", "chemical_potentials_from_elements_at_0_K_eV": {"La": -1.8, "Ca": -1.59}, "in_equilibrium_with": ["solid HfAl₂ from the Materials Project", "solid HfO₂ from the Materials Project", "solid LaAlO₃ from the Materials Project", "solid La₂Hf₂O₇ from the Materials Project"]}}, "structure": {"cell": {"a": 9.074, "b": 5.53, "c": 14.904}, "sites": [["Ca", "8d", 0.0643, 0.1392, 0.1442], ["Al", "8d", 0.1586, 0.3073, 0.528], ["Hf", "8d", 0.1537, 0.3587, 0.8326], ["O", "4c", 0, 0.4816, 0.25], ["O", "8d", 0.0125, 0.2318, 0.9266], ["O", "8d", 0.1636, 0.3108, 0.4095], ["O", "8d", 0.1645, 0.0309, 0.7724], ["O", "8d", 0.2279, 0.4227, 0.0723]], "relaxed_in": "r²SCAN", "starting_structure": "a guess, made by putting other elements into another crystal's structure, and relaxing or resizing it with learned potentials"}, "ground_state": {"method": "r²SCAN", "program": "our DFT code", "energy_above_hull_meV_per_atom": 0, "magnetic_order": "none"}, "notes_on_the_results": {"notes": ["Aligned by the mean electrostatic potential, HSE06's valence-band top lies 0.75 eV below r²SCAN's, and its conduction-band bottom 0.37 eV above r²SCAN's, whose gap is 5.72 eV with the supercell's settings. These values leave out spin–orbit coupling, which hardly changes the ground state's gap. Unless it is said below, a deep level stays put while those edges move, so its depth changes by that edge's shift.", "At a charge of +1, it has 7 O at 2.36 to 2.61 Å, where Ca had 7 O at 2.32 to 2.60 Å. At a charge of −1, it has 7 O at 2.30 to 2.61 Å, where Ca had 7 O at 2.32 to 2.60 Å. At a charge of −3, it has 7 O at 2.29 to 2.62 Å, where Ca had 7 O at 2.32 to 2.60 Å.", "The following capture's numbers are only for information, and aren't settled, since the energy of one of its two charges isn't. At a charge of −1 the defect can capture a hole from the valence-band top, which frees 5.88 eV. The atoms then move, by 7.6 amu^½ Å in mass-weighted distance, and give 1.07 eV to phonons, so the emission peaks at 4.82 eV. Of that relaxation, 0.31 eV is the correction for the cell's size, mostly for the ions' polarisation beyond it. The motion and its forces are only those within the cell. By the forces that set off that motion, the phonons' mean energy is 60 meV, and so the Huang–Rhys factor is 18. That makes the band 0.60 eV wide at half its height in the cold, and 0.66 eV at 300 K. The two states' parabolas cross 5.4 eV up, which is the classical barrier to capture without light. Any error in HSE06's gap passes into these energies. This capture is at the level (0/−1), 5.88 eV above the valence-band top and 0.96 eV below the conduction-band bottom. That isn't among the levels above, since the state at a charge of 0 misses being stable by 0.08 eV where it comes nearest. In that state, with one unpaired electron and 82% of the atoms' spin on one Hf and one La, it has 7 O at 2.43 to 2.63 Å, where Ca had 7 O at 2.32 to 2.60 Å.", "At a charge of −1, but for the move of the conduction-band bottom to HSE06's, electrons are bound hardly more deeply than in the perfect crystal, if at all, and may lie on the host. So that charge isn't counted. At a charge of −3, but for the move of the conduction-band bottom to HSE06's, electrons are bound hardly more deeply than in the perfect crystal, if at all, and may lie on the host. So that charge isn't counted. Whether a charge more negative than +1 is stable isn't known, since that turns on an energy that this method can't give.", "These numbers aren't settled, and are only for information. With the Fermi level at the valence-band top, the formation energy came out at 1.72 eV at a charge of 0, 7.60 eV at −1, 14.08 eV at −2 and 20.55 eV at −3. Counted from the valence-band top, the runs put the level (+1/−1) at 5.96 eV and the level (−1/−3) at 6.47 eV.", "O₂ is taken as no richer than at 1000 K and 1 bar, and all else is at 0 K. With the Fermi level less than 4.31 eV above the valence-band top its energy is below zero, so it would form until it had pushed the Fermi level back."], "on_the_method": {"known_error": "Twenty donors' levels were 0.15 eV from measured ones on average, but the seven deeper than 0.1 eV were 0.4 off and the worst 1.4; formation energies were 0.5 eV off for Schottky and Frenkel pairs, nearly all in halides, and a like calculation of neutral oxygen vacancies was 0.8 eV off."}}, "run_times": {"this_property": ["Our DFT code, HSE06 single point with band energies (60 atoms, 8 k-points, bands at 2 k-points): 2.5 min on 32 vCPUs (AMD EPYC).", "Our DFT code, r²SCAN single point with band energies (60 atoms, 30 k-points, bands at 4 k-points): 24 s on 16 vCPUs (Intel Xeon).", "Our DFT code, r²SCAN DFPT Γ-point phonons, permittivity and Born charges with their ground state (60 atoms, 12 k-points, further k-points of its own for the field's response): 6.5 min on 16 vCPUs (Intel Xeon).", "pydefect, finite-size charge corrections, 21 runs: 2 to 4 s each on 4 vCPUs, summing to 57 s.", "Its runs, timed or not, include those on the perfect crystal, and any on an element, but not those behind its hull of competing phases."]}}